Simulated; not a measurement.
{"formula": "IrPt4", "space_group": "I4/m", "property": "plasma frequency and Fermi velocity", "method": {"name": "r²SCAN", "program": "The DFT code and BoltzTraP2 26.3.1", "known_error": "In our tests on 28 metals, its plasma frequencies missed the measured ones by 13% in the median and were mostly too high, most of all in the magnets Fe and FeSn, at 1.7 and 2.6 times the measured."}, "notes": ["BoltzTraP2 interpolated the bands from 3162 irreducible k-points. The sums over the Fermi surface are at 300 K, without spin–orbit coupling. The plasma frequency is Drude's, unscreened. All electrons are taken to have one mean free path λ, which isn't calculated. Correlations that make electrons heavier are left out."], "caution": "The crystal's structure or ground state is in some doubt; see the notes after the results.", "values": {"plasma_frequency_eV": 5.66, "rms_fermi_velocity_1e5_m_per_s": 3.58, "resistivity_times_mean_free_path_1e-16_ohm_m2": 6.28, "lowest_plasma_frequency_eV": 5.65, "highest_plasma_frequency_eV": 5.68, "resistivity_times_mean_free_path_along_best_axis_1e-16_ohm_m2": 6.11, "resistivity_times_mean_free_path_along_worst_axis_1e-16_ohm_m2": 6.37}, "structure": {"cell": {"a": 6.196, "c": 3.922}, "sites": [["Ir", "2a", 0, 0, 0], ["Pt", "8h", 0.2025, 0.3992, 0]], "relaxed_in": "r²SCAN", "starting_structure": "a calculated one from the Alexandria database"}, "ground_state": {"method": "r²SCAN", "program": "dft", "energy_above_hull_meV_per_atom": 50, "magnetic_order": "none"}, "notes_on_the_results": {"notes": ["The plasma frequency is 5.65 eV in the ab plane and 5.68 along c, with a root mean square of 5.66. On their own k-mesh, these sums have 1.44 states per eV and atom at the Fermi level.", "The resistivity times λ is 6.37 × 10⁻¹⁶ Ω m² in the ab plane and 6.11 along c, with a harmonic mean of 6.28.", "The remaining notes are on the crystal's structure and ground state.", "Another structure of this formula, one from Alexandria in space group R-3m, lies 19 meV per atom below the crystal."]}, "run_times": {"this_property": ["r²SCAN single point with band energies, 5 runs (5 atoms, 640 k-points): from 19 s (bands at 168 k-points) to 25 s (bands at 395 k-points) on 4 vCPUs (Intel Xeon), summing to 1.8 min.", "r²SCAN single point with band energies, 4 runs (5 atoms, 640 k-points): from 11 s to 14 s (both of those: bands at 1,054 k-points) on 16 vCPUs (Intel Xeon), summing to 51 s.", "BoltzTraP2, band interpolation and Boltzmann transport, 4 runs (5 atoms, 9 bands): from 9 s (168 irreducible k-points) to 83 s (3,162 irreducible k-points) on 4 vCPUs (AMD EPYC), summing to 2.0 min.", "Together these used 29 vCPU-minutes."]}}